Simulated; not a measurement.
{"formula": "InHf4N3", "space_group": "P6_3/mmc", "property": "optical response and colour of a metal", "method": {"name": "r²SCAN", "program": "dft", "known_error": "In our tests on 21 metals, its reflectance near 633 nm missed the measured one by 4 percentage points in the median, but by 19 to 28 in copper, TiN and AuAl₂, and in an earlier test by 38 in VN."}, "notes": ["The spectrum is that of independent particles, without local fields or spin–orbit coupling. The free electrons' damping isn't calculated, but taken as 0.1 eV. The transitions between bands are smeared by 0.1 eV, and their lifetimes, which would smooth peaks and dips, are left out.", "A reflectance is a flat surface's at normal incidence, and the colour is that of its mirror reflection in daylight. They and ε are means over polarisations. The film is free-standing and has that mean ε, and the sunlight is AM1.5G. The sphere is far smaller than the wavelength, and a value for a range is a mean over photon energy. The dip is the lowest clear local minimum from 390 to 750 nm, and its place is only rough.", "The lowest plasmon is taken as the first energy at which ε₁ rises through zero with an ε₂ under 2, or under 5 if that zero is sharp. The strongest peak of energy loss can lie far higher. Over 8 eV ε₁ often grazes zero, so the plasmon can be many eV wide, and another zero could have counted. Its energy hasn't been tested against measurement."], "values": {"unscreened_plasma_energy_of_free_electrons_eV": 2.85, "least_unscreened_plasma_energy_over_polarisations_eV": 2.78, "polarisation_of_plasmon_and_onset": "none, as they are those of the mean ε", "lowest_plasmon_eV": 14.95, "interband_onset_eV": null, "reflectance_percent": {"450 nm": 61, "550 nm": 63, "633 nm": 62, "650 nm": 62}, "permittivity_at_633_nm": {"ε1": -4.4, "ε2": 24}, "dip_in_reflectance": {"wavelength_nm": 610, "reflectance_percent": 61}, "interband_ε2": {"0.5 eV": 53, "0.75 eV": 44, "1 eV": 51, "1.25 eV": 49, "1.5 eV": 37, "2 eV": 24, "3 eV": 9.2, "5 eV": 5.1}, "plasmonic_quality_−ε1/ε2_at_633_nm": 0.18, "colour_CIELAB": {"L*": 83, "a*": -3, "b*": 1, "C*": 3}, "sunlight_absorbed_by_an_opaque_piece_percent": 37, "daylight_through_a_10_nm_film_percent": 18, "width_of_hyperbolic_range_eV": 0.0, "absorption_of_a_small_sphere_in_water_um2_per_um3": {"400 to 700 nm": 17, "700 to 1350 nm": 3.5}, "mean_interband_ε2_from_800_to_2500_nm": 47}, "structure": {"cell": {"a": 3.207, "c": 25.392}, "sites": [["In", "2c", "1/3", "2/3", 0.25], ["Hf", "4e", 0, 0, 0.153], ["Hf", "4f", "1/3", "2/3", 0.0534], ["N", "2a", 0, 0, 0], ["N", "4f", "1/3", "2/3", 0.6019]], "relaxed_in": "r²SCAN", "starting_structure": "a calculated one, made by putting other elements into a structure from the Materials Project or the Crystallography Open Database and relaxing it with the learned potential PET-OMat"}, "ground_state": {"method": "r²SCAN", "program": "dft", "energy_above_hull_meV_per_atom": 6, "magnetic_order": "none"}, "notes_on_the_results": {"notes": ["The free electrons' plasma energy is 2.85 eV (2.9 across c and 2.8 along c). The mean ε₁ first rises through zero at 0.34 eV, but with an ε₂ of 70 that is too damped to count as a plasmon. The lowest zero that is sharp, or has little loss, is the plasmon at 14.95 eV.", "Up to 8 eV, the mean ε₂ of the transitions between bands has a local peak of 55 at 1.1 eV. It is already over 1 at 0.3 eV, the lowest energy that is looked at, so no onset is given. A clear window, in which it stays under 1 just above the plasmon, is looked for only where the plasmon lies under 5 eV.", "At 633 nm, by axis, ε is −9.5 + 22i across c and 5.7 + 28i along c. Depending on the polarisation, it reflects 65% across c and 56% along c, a contrast of 8 points by the unrounded values.", "Between 0.5 and 5 eV, a small sphere of it in water absorbs with its most prominent peak at 3.88 eV, where its cross-section for each volume is 59 μm² per μm³ and ε is −1.9 + 6.1i for the polarisation that absorbs most. The sphere's plasmon needs ε₁ near −3.5 and a small ε₂.", "From 1.22 eV to 2.20 eV, ε₁ is negative for one polarisation and positive for another, and that is the widest of several such stretches. But to count as hyperbolic it has to be larger in size than ε₂ in both, and no such range is 0.05 eV wide. Within that stretch it comes nearest at 1.48 eV, where ε is −10 + 42i across c and 7.5 + 31i along c."]}, "run_times": {"this_property": ["r²SCAN single point with independent-particle optics (16 atoms, 392 k-points, 110 empty bands): 55 min on 4 vCPUs (AMD EPYC)."]}}